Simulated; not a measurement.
{"formula": "Zn2AlCr3S8", "space_group": "R-3m", "property": "infrared spectrum", "method": {"name": "r²SCAN, from the harmonic vibrations at Γ and the Born charges, with those charges from Berry phases, and with the electronic permittivity in HSE06", "program": "dft", "known_error": "In our tests of r²SCAN on 200 measured infrared and Raman lines of 41 crystals, half of the frequencies were within 1.6% and nine in ten within 7%, soft ones worst, but no intensity was compared with a measurement; none of those tests was on a magnet."}, "notes": ["By symmetry, the optical modes are 4A1g + 5Eg, seen in Raman spectra alone; 6A2u + 8Eu, seen in infrared spectra alone; and 2A1u + A2g, seen in neither.", "Only a few kinds of bond are examined in naming a mode's motion, so it may also stretch others.", "The lines are at their harmonic, transverse frequencies. Stability away from Γ wasn't calculated. Intensities are areas, averaged over directions and for a mole of the formula as it's written. A relative one has the largest as 100, and is null where symmetry forbids the line. Brackets give the direction of the field that is absorbed. Only the main shares of the kinetic energy are given.", "The remaining notes are on the crystal's structure and ground state.", "r²SCAN can choose the wrong magnetic order, or give one to a crystal that really has none."], "caution": "Some of these results are doubtful; see the notes after them.", "structure": {"cell": {"a": 7.076, "c": 17.315}, "sites": [["Zn", "6c", 0, 0, 0.3756], ["Al", "3a", 0, 0, 0], ["Cr", "9d", 0.5, 0, 0.5], ["S", "6c", 0, 0, 0.2407], ["S", "18h", 0.1538, 0.8462, 0.0863]], "relaxed_in": "r²SCAN", "starting_structure": "a guess, made by putting other elements into another crystal's structure, and relaxing or resizing it with learned potentials"}, "values": {"infrared_active_lines": 14, "strongest_line_cm-1": 327, "its_intensity_km_per_mol": 1826, "total_intensity_km_per_mol": 4736, "highest_polar_longitudinal_frequency_cm-1": 420, "lines": [{"frequency_cm-1": 126, "symmetry": "Eu (⊥ c)", "relative_intensity": 5, "raman_active": false, "kinetic_energy": "Zn 51%, Cr 24%, S 24%"}, {"frequency_cm-1": 128, "symmetry": "A2u (∥ c)", "relative_intensity": 1, "raman_active": false, "kinetic_energy": "Zn 54%, S 26%"}, {"frequency_cm-1": 131, "symmetry": "A1g", "relative_intensity": null, "raman_active": true, "kinetic_energy": "Zn 88%"}, {"frequency_cm-1": 132, "symmetry": "Eg", "relative_intensity": null, "raman_active": true, "kinetic_energy": "Zn 86%"}, {"frequency_cm-1": 141, "symmetry": "A1u", "relative_intensity": null, "raman_active": false, "kinetic_energy": "Cr 59%, S 41%"}, {"frequency_cm-1": 142, "symmetry": "Eu (⊥ c)", "relative_intensity": 0, "raman_active": false, "kinetic_energy": "S 44%, Cr 40%, Al 16%"}, {"frequency_cm-1": 208, "symmetry": "Eu (⊥ c)", "relative_intensity": 2, "raman_active": false, "kinetic_energy": "Cr 60%, S 22%, Al 18%"}, {"frequency_cm-1": 230, "symmetry": "Eg", "relative_intensity": null, "raman_active": true, "kinetic_energy": "S 99%"}, {"frequency_cm-1": 245, "symmetry": "A2g", "relative_intensity": null, "raman_active": false, "kinetic_energy": "S 100%"}, {"frequency_cm-1": 254, "symmetry": "Eg", "relative_intensity": null, "raman_active": true, "kinetic_energy": "S 100%"}, {"frequency_cm-1": 258, "symmetry": "A2u (∥ c)", "relative_intensity": 6, "raman_active": false, "kinetic_energy": "Cr 44%, S 31%, Zn 21%"}, {"frequency_cm-1": 265, "symmetry": "Eu (⊥ c)", "relative_intensity": 6, "raman_active": false, "kinetic_energy": "S 34%, Cr 27%, Zn 25%", "motion": "stretches Zn–S"}, {"frequency_cm-1": 289, "symmetry": "Eg", "relative_intensity": null, "raman_active": true, "kinetic_energy": "S 93%"}, {"frequency_cm-1": 295, "symmetry": "A1g", "relative_intensity": null, "raman_active": true, "kinetic_energy": "S 94%"}, {"frequency_cm-1": 306, "symmetry": "Eu (⊥ c)", "relative_intensity": 0, "raman_active": false, "kinetic_energy": "S 60%, Cr 33%"}, {"frequency_cm-1": 309, "symmetry": "A1u", "relative_intensity": null, "raman_active": false, "kinetic_energy": "S 59%, Cr 41%"}, {"frequency_cm-1": 320, "symmetry": "Eu (⊥ c)", "relative_intensity": 1, "raman_active": false, "kinetic_energy": "S 74%, Al 15%", "motion": "stretches Al–S"}, {"frequency_cm-1": 321, "symmetry": "A2u (∥ c)", "relative_intensity": 1, "raman_active": false, "kinetic_energy": "Cr 58%, S 28%"}, {"frequency_cm-1": 327, "symmetry": "Eu (⊥ c)", "relative_intensity": 100, "raman_active": false, "kinetic_energy": "Cr 52%, S 47%"}, {"frequency_cm-1": 339, "symmetry": "A2u (∥ c)", "relative_intensity": 76, "raman_active": false, "kinetic_energy": "S 47%, Al 31%, Cr 21%", "motion": "stretches Al–S"}, {"frequency_cm-1": 345, "symmetry": "Eg", "relative_intensity": null, "raman_active": true, "kinetic_energy": "S 94%", "motion": "stretches Zn–S"}, {"frequency_cm-1": 346, "symmetry": "A1g", "relative_intensity": null, "raman_active": true, "kinetic_energy": "S 94%", "motion": "stretches Zn–S"}, {"frequency_cm-1": 370, "symmetry": "A2u (∥ c)", "relative_intensity": 10, "raman_active": false, "kinetic_energy": "S 64%, Cr 34%", "motion": "stretches Zn–S"}, {"frequency_cm-1": 389, "symmetry": "Eu (⊥ c)", "relative_intensity": 47, "raman_active": false, "kinetic_energy": "S 50%, Cr 25%, Al 24%", "motion": "stretches Al–S and Zn–S"}, {"frequency_cm-1": 393, "symmetry": "A1g", "relative_intensity": null, "raman_active": true, "kinetic_energy": "S 100%", "motion": "stretches Zn–S"}, {"frequency_cm-1": 406, "symmetry": "A2u (∥ c)", "relative_intensity": 3, "raman_active": false, "kinetic_energy": "S 60%, Al 32%", "motion": "stretches Al–S"}]}, "ground_state": {"method": "r²SCAN", "program": "dft", "energy_above_hull_meV_per_atom": 0, "magnetic_order": "antiferromagnetic"}, "notes_on_the_results": {"notes": ["Those differ slightly, which adds to the error of any difference between the runs, and can by itself fail a check.", "The field's k-mesh was a little too coarse. So HSE06's response is corrected by half of the change that PBEsol+U shows from that mesh to a converged one, since HSE06's electronic permittivity changed by about that share in our tests. Uncorrected, the mean electronic permittivity is 6.92. In our tests HSE06's electronic permittivity was 5% below the measured one in MnO, and 7 to 25% below PBEsol+U's in four oxides.", "The Born charges, as means over directions and each element's atoms, are 2.25 for Zn, 2.99 for Al, 2.19 for Cr and −1.76 for S. A line's dipole needn't follow from the mean Born charges, since their principal values run from 2.32 to 4.33 for Al, from 1.48 to 3.29 for Cr and from −2.08 to −1.45 for S.", "The remaining notes are on the crystal's structure and ground state.", "Without a U, the gap in r²SCAN of a compound with moments on an open d shell can be several times too narrow."]}, "run_times": {"this_property": ["r²SCAN finite-difference Γ-point phonons with their ground state (28 atoms, 32 k-points, spin-polarised): 2.7 min on 16 vCPUs (AMD EPYC).", "r²SCAN single point with Berry-phase polarisation, 12 runs (28 atoms, 4×4×4 k-mesh, spin-polarised): 15 to 85 s each on 16 vCPUs (Intel Xeon), summing to 12 min.", "HSE06 single point (28 atoms, 16 k-points, spin-polarised): 57 s on 16 vCPUs (Intel Xeon).", "HSE06 DFPT permittivity and Born charges with their ground state (28 atoms, 16 k-points, spin-polarised): 17 min on 32 vCPUs (AMD EPYC).", "PBEsol+U single point (28 atoms, 25 k-points, spin-polarised): 14 s on 4 vCPUs (AMD EPYC).", "PBEsol+U single point (28 atoms, 108 k-points, spin-polarised): 18 s on 16 vCPUs (Intel Xeon).", "PBEsol+U single point with band energies, 2 runs (28 atoms, 108 k-points, spin-polarised): 14 s (bands at 19 k-points) and 35 s (bands at 27 k-points) on 16 vCPUs.", "PBEsol+U DFPT permittivity and Born charges with their ground state (28 atoms, 16 k-points, spin-polarised): 2.0 min on 16 vCPUs (Intel Xeon).", "PBEsol+U DFPT permittivity and Born charges with their ground state (28 atoms, 32 k-points, further k-points of its own for the field's response, spin-polarised): 2.5 min on 16 vCPUs (Intel Xeon).", "Together these used 15 vCPU-hours."]}}